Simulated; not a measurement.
{"formula": "PuB2O6", "space_group": "C2", "property": "electric field gradients and quadrupole couplings", "method": {"name": "r²SCAN+rVV10", "program": "dft", "known_error": "In our tests on 74 crystals, none a known magnet or with a U, 83 quadrupole couplings lay typically 10% from the measured ones, but small ones can be far off, and in four salts with nearly degenerate d orbitals Fe's Mössbauer splittings were mostly 1.6 to 3 times too large."}, "notes": ["The gradients are for atoms at rest. Vzz is the tensor's principal value of largest size. A coupling is the size of eQVzz/h, for the isotope's tabulated quadrupole moment Q (Stone, IAEA, INDC(NDS)-0833, 2021). A site's number counts its element's sites in the structure's order.", "Spin–orbit coupling is left out, which can move the gradients at and beside Pu. In our tests it moved some heavy elements' by next to nothing, and Bi's in Bi₂Se₃ by over half.", "The gradients are those of the magnetic state, whose order, uneven filling of the orbitals or slight distortion can give a site a gradient or an asymmetry that the structure's symmetry forbids. Where it makes a site's atoms differ, the largest is given. An NQR line leaves out the hyperfine field of that order, which would split it.", "The remaining notes are on the crystal's structure and ground state.", "A partly filled 5f shell has several states in r²SCAN, and a calculation can end in one that is up to 0.1 eV per atom above the lowest, with another gap and another ranking of the magnetic orders.", "r²SCAN puts the filled 5f levels of plutonium too high and the empty ones too low, so the real gap may be much wider than r²SCAN's, as it was by 1.5 to 2 eV in our tests of three dioxides.", "r²SCAN+rVV10 can choose the wrong magnetic order, or give one to a crystal that really has none."], "caution": "The crystal's structure or ground state is in some doubt; see the notes after the results.", "structure": {"cell": {"a": 10.388, "b": 4.17, "c": 5.562, "beta": 109.21}, "sites": [["Pu", "2a", 0, 0, 0], ["B", "4c", 0.2002, 0.6007, 0.3951], ["O", "4c", 0.1007, 0.4912, 0.1953], ["O", "4c", 0.1017, 0.997, 0.8059], ["O", "4c", 0.2152, 0.9314, 0.4013]], "relaxed_in": "r²SCAN+rVV10", "starting_structure": "a guess, made by putting other elements into another crystal's structure, and relaxing or resizing it with learned potentials"}, "values": {"sites": {"Pu": {"Vzz_1e21_V_per_m2": null}, "B": {"Vzz_1e21_V_per_m2": 2.52, "asymmetry": 0.46, "Vzz_axis": "at 90° to its shortest bond (to O)", "isotope": "11B", "quadrupole_coupling_size_MHz": 2.47, "highest_NQR_line_MHz": 1.28}, "O1": {"Vzz_1e21_V_per_m2": 3.77, "asymmetry": 0.57, "isotope": "17O", "quadrupole_coupling_size_MHz": 2.33, "highest_NQR_line_MHz": 0.663}, "O2": {"Vzz_1e21_V_per_m2": 2.76, "asymmetry": 0.33, "isotope": "17O", "quadrupole_coupling_size_MHz": 1.71, "highest_NQR_line_MHz": 0.501}, "O3": {"Vzz_1e21_V_per_m2": 7.71, "asymmetry": 0.12, "isotope": "17O", "quadrupole_coupling_size_MHz": 4.78, "highest_NQR_line_MHz": 1.43}}}, "ground_state": {"method": "r²SCAN+rVV10", "program": "dft", "energy_above_hull_meV_per_atom": 0, "magnetic_order": "ferromagnetic", "kind_of_order_is_decided_in_this_method": false}, "notes_on_the_results": {"notes": ["In 10²¹ V/m², Vzz comes out as +141 (asymmetry 0.43) at Pu. That isn't given as a value, since the f shell may be partly filled, and this calculation can't be relied on for which of its orbitals are filled.", "By Löwdin's projections, B's p orbital along the axis of Vzz holds 0.50 electrons, and the two across it 0.62 each on average. These counts move charge from anions to cations, so they compare only between sites with like neighbours, and to about 0.03 electron. In our tests an imbalance of under 0.2 electron followed the gradient poorly.", "The remaining notes are on the crystal's structure and ground state.", "The ground state's moments on plutonium are the spins alone, without the orbital moments that spin–orbit coupling brings. The real moments on plutonium, and their order, may be quite different, or they may vanish.", "The magnetic order is undecided, since the lowest states are too close to rank with confidence."]}, "run_times": {"this_property": ["r²SCAN+rVV10 single point with electric field gradients (9 atoms, 360 k-points, spin-polarised): 39 s on 16 vCPUs (Intel Xeon).", "r²SCAN+rVV10 single point (9 atoms, 360 k-points, spin-polarised): 48 s on 16 vCPUs (Intel Xeon).", "Together these used 23 vCPU-minutes."]}}